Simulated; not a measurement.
{"formula": "Ca3MgIn", "space_group": "Cmcm", "property": "optical response and colour of a metal", "method": {"name": "r²SCAN", "program": "dft", "known_error": "In our tests on 21 metals, its reflectance near 633 nm missed the measured one by 4 percentage points in the median, but by 19 to 28 in copper, TiN and AuAl₂, and in an earlier test by 38 in VN."}, "notes": ["The spectrum is that of independent particles, without local fields or spin–orbit coupling. The free electrons' damping isn't calculated, but taken as 0.1 eV. The transitions between bands are smeared by 0.1 eV, and their lifetimes, which would smooth peaks and dips, are left out.", "A reflectance is a flat surface's at normal incidence, and the colour is that of its mirror reflection in daylight. They and ε are means over polarisations. The film is free-standing and has that mean ε, and the sunlight is AM1.5G. The sphere is far smaller than the wavelength, and a value for a range is a mean over photon energy. The dip is the lowest clear local minimum from 390 to 750 nm, and its place is only rough.", "The lowest plasmon is taken as the first energy at which ε₁ rises through zero with an ε₂ under 2, or under 5 if that zero is sharp. The strongest peak of energy loss can lie far higher. Over 8 eV ε₁ often grazes zero, so the plasmon can be many eV wide, and another zero could have counted. Its energy hasn't been tested against measurement."], "values": {"unscreened_plasma_energy_of_free_electrons_eV": 3.28, "least_unscreened_plasma_energy_over_polarisations_eV": 3.19, "polarisation_of_plasmon_and_onset": "none, as they are those of the mean ε", "lowest_plasmon_eV": 9.89, "interband_onset_eV": null, "reflectance_percent": {"450 nm": 47, "550 nm": 55, "633 nm": 63, "650 nm": 65}, "permittivity_at_633_nm": {"ε1": -6.8, "ε2": 8.3}, "dip_in_reflectance": {"wavelength_nm": 460, "reflectance_percent": 47}, "interband_ε2": {"0.5 eV": 79, "0.75 eV": 52, "1 eV": 32, "1.25 eV": 27, "1.5 eV": 15, "2 eV": 8.2, "3 eV": 7.4, "5 eV": 2.2}, "plasmonic_quality_−ε1/ε2_at_633_nm": 0.82, "colour_CIELAB": {"L*": 79, "a*": 4, "b*": 8, "C*": 8}, "sunlight_absorbed_by_an_opaque_piece_percent": 34, "daylight_through_a_10_nm_film_percent": 46, "width_of_hyperbolic_range_eV": 0.0, "absorption_of_a_small_sphere_in_water_um2_per_um3": {"400 to 700 nm": 33, "700 to 1350 nm": 5.1}, "mean_interband_ε2_from_800_to_2500_nm": 38}, "structure": {"cell": {"a": 5.508, "b": 20.999, "c": 5.508}, "sites": [["Ca", "4c", 0, 0.0682, 0.25], ["Ca", "4c", 0, 0.2499, 0.25], ["Ca", "4c", 0, 0.4324, 0.25], ["Mg", "4c", 0, 0.6576, 0.25], ["In", "4c", 0, 0.8418, 0.25]], "relaxed_in": "r²SCAN", "starting_structure": "a calculated one from the Alexandria database"}, "ground_state": {"method": "r²SCAN", "program": "dft", "energy_above_hull_meV_per_atom": 47, "magnetic_order": "none"}, "notes_on_the_results": {"notes": ["The free electrons' plasma energy is 3.28 eV (3.2 along a, 3.4 along b and 3.2 along c). With the transitions between bands, the lowest plasmon lies at 9.89 eV, where the mean ε₁ rises through zero and ε₂, with the free electrons' part, is 0.19.", "Up to 8 eV, the mean ε₂ of the transitions between bands has a local peak of 3.2 at 5.8 eV. It is already over 1 at 0.3 eV, the lowest energy that is looked at, so no onset is given. A clear window, in which it stays under 1 just above the plasmon, is looked for only where the plasmon lies under 5 eV.", "At 633 nm, depending on the polarisation, it reflects 62% along a, 66% along b and 60% along c, a contrast of 6 points.", "Between 0.5 and 5 eV, a small sphere of it in water absorbs with its most prominent peak at 4.56 eV, where its cross-section for each volume is 151 μm² per μm³ and ε is −2.6 + 2.4i for the polarisation that absorbs most. The sphere's plasmon needs ε₁ near −3.5 and a small ε₂."]}, "run_times": {"this_property": ["r²SCAN single point with independent-particle optics (10 atoms, 216 k-points, 108-point k-mesh for the optics, 170 bands, k·p interpolation between the k-points): 2.0 min on 4 vCPUs (AMD EPYC)."]}}